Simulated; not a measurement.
{"formula": "RbClO4", "space_group": "F-43m", "property": "refractive index and optical absorption", "method": {"name": "r²SCAN by independent particles, moved to HSE06's gap, without excitons, local fields, phonons or spin–orbit coupling", "program": "dft", "known_error": "In our tests on 54 crystals with direct gaps over 1.2 eV, it missed the refractive index measured below the gap by 3% on average, while Abbe numbers were about a quarter too high, and absorption near the edge was often only half the measured."}, "notes": ["The onsets share the error of HSE06's gap. In our tests on 19 crystals other than halides to which it gave over 6 eV, HSE06 missed the measured gap, mostly an edge of absorption, by 0.65 eV on average, and was usually too narrow.", "The remaining notes are on the crystal's structure and ground state.", "A real form can lie above another if it is made at high pressure or temperature. DFT can also misrank two forms, as r²SCAN puts rutile above anatase, and hcp Co above bcc.", "The gap in r²SCAN is typically 20 to 30% too narrow, by our tests."], "structure": {"cell": {"a": 7.614}, "sites": [["Rb", "4a", 0, 0, 0], ["Cl", "4b", 0.5, 0.5, 0.5], ["O", "16e", 0.39, 0.39, 0.39]], "relaxed_in": "r²SCAN", "starting_structure": "a calculated one from the Materials Project"}, "values": {"refractive_index_at_long_wavelengths": 1.51, "electronic_permittivity": 2.27, "refractive_index_at_589_nm": 1.52, "abbe_number": 77, "onset_of_direct_absorption_at_1_per_μm_eV": 8.93, "onset_above_band_gap_eV": 1.7, "onset_of_direct_absorption_at_10_per_μm_eV": 9.08, "direct_absorption_at_589_nm_per_μm": 0, "efficiency_of_an_ideal_solar_cell_0.5_μm_thick_by_direct_absorption_percent": 0.0}, "measured": ["Measured on RbClO4 (rhombic): refractive index 1.4701 (single value listed).", "Measured on RbClO4 (orthorhombic): refractive index 1.4701 (at 589 nm, single value).", "Measured on RbClO4 (Pnma): refractive index 1.4701 (at 589 nm)."], "ground_state": {"method": "r²SCAN", "program": "dft", "energy_above_hull_meV_per_atom": 53, "magnetic_order": "none"}, "notes_on_the_results": {"notes": ["Every transition is moved up by 1.10 eV, which makes the least direct gap 7.24 eV, as in HSE06. That is also its band gap.", "The transition across r²SCAN's least direct gap, at Γ, is forbidden or nearly so: its Kane energy 2|p|²/m is under 0.01 eV. The first transition at that point whose mean Kane energy is 1 eV or more lies 2.07 eV higher.", "Direct absorption that is under 1 per μm, but can still matter in a thick piece, begins at the least direct gap of 7.24 eV.", "Up to 14 eV, the mean ε₂, smoothed by 0.1 eV, has peaks of 3.0 at 9.9 eV, 2.4 at 11.5 eV and 4.1 at 13.0 eV.", "The remaining notes are on the crystal's structure and ground state.", "Another structure of this formula, a measured one (COD 5910290) in space group Pnma, lies 35 meV per atom below the crystal."]}, "run_times": {"this_property": ["HSE06 single point (6 atoms, 4×4×4 k-mesh): 7 s on 16 vCPUs (AMD EPYC).", "r²SCAN single point with independent-particle optics, 2 runs (6 atoms, 6×6×6 k-mesh): 5 s (1 k-point for the optics, 16 empty bands) and 18 s (25 empty bands, k·p interpolation between the k-points) on 4 vCPUs (AMD EPYC).", "Together these used 3.4 vCPU-minutes."]}}